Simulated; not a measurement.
{"material": "In₀.₀₆₂₅Al₀.₉₃₇₅N/In₀.₂₅Al₀.₅₆₂₅Ga₀.₁₈₇₅N on GaN(0001)", "family": "junctions of wurtzite nitrides and oxides", "design": {"substrate": "GaN", "face": "0001", "first": "In0.0625Al0.9375N", "second": "In0.25Al0.5625Ga0.1875N"}, "junction": "In₀.₀₆₂₅Al₀.₉₃₇₅N/In₀.₂₅Al₀.₅₆₂₅Ga₀.₁₈₇₅N on GaN(0001)", "substrate": "GaN", "face": "0001", "method": "VASP 6.6.1, with our DFT code for larger cells. Each layer is strained to the substrate's lattice and relaxed in r²SCAN+rVV10. Its band edges are HSE06's, plus the shift that spin–orbit coupling gives the valence edge in r²SCAN. A superlattice of the two, relaxed in r²SCAN, lines them up. An alloy's conduction edge is the centre of its lowest unfolded valley. For both layers, our DFT code then relaxed the small cell and several random ones of 256 atoms in r²SCAN+rVV10, under the same strain, and calculated their levels in HSE06. The random cells' mean edges take the place of the small cell's. They are lined up with that cell by the mean potential at their atoms. The two programs' energies are matched at the small cell's highest filled and lowest empty levels, and our DFT code's unfolded weights are scaled to match VASP's in the small cell. The superlattice, the spin–orbit shift and the structures that are shown are the small cell's.", "check_against_measurements": {"summary": "Against ten measured wurtzite junctions, all with GaN or ZnO as one side, changes in the barrier for holes were worse than predicting none. That comes from ScAlN on GaN, which missed a second-hand value (Jin et al., 2020, as quoted by Lonergan et al., 2026) by 0.79 eV. Our DFT code gives the same barrier within 0.01, and the cause is unchecked. Scandium was left out of these rules after that was seen. The other nine missed by 0.07 on average, where their measured barriers average only 0.11 and none is over 0.25, so they miss the bar too. Of four barriers for electrons, two came out at about half the measured value, and one at over twice it. Larger barriers are unchecked, and the gaps weren't scored.", "properties": {"barrier for electrons": {"bar": "missed, with only four measured junctions against the six needed, which were 0.18 eV off on barriers that average 0.33", "least_change_taken_as_resolved": "0.35 eV"}, "barrier for holes": {"bar": "missed, with an error in a change of 0.25 eV, or 0.09 without one junction with scandium, where predicting no change has 0.17 and the bar is half of that", "least_change_taken_as_resolved": "0.35 eV"}}, "failed": {"barrier for holes, counting one junction with scandium, which was then left out of the family": "an error in a change of 0.25 eV, against a bar of 0.09 and 0.17 for predicting no change"}}, "limits": "The atoms are at rest and the interfaces abrupt. Each layer is taken as coherent and uniform, whether or not it could be grown so. This method's gaps are mostly too small, by up to about 0.3 eV in cubic III–V compounds, 0.5 in cubic II–VI ones and 0.9 in ZnO, so it can close a narrow gap that is really open. On this polar face the layers' polarisation gives them fields. The barriers are the steps at the interfaces, without those. In the second layer, the small cell lines indium up in a chain, which tends to lift and split its top valence levels. That is why the edges are from larger cells. The splitting and the structures that are shown, the superlattice's too, have the chain, and aren't the random alloy's. The random cells' standard errors are only from the scatter between them, and their edges aren't known to have converged with their size. In the second layer, the highest level of some random cells is a tail state with little of Γ's weight, and their band itself lies lower. The line-up is the mean over two cuts of the alloy's cell, of which the first is shown. The check against measurements was made without the larger cells, so it doesn't test that step.", "definition": "A barrier is the step in energy that a carrier meets in passing from the first layer into the second, as the mean of the superlattice's two interfaces. For electrons it is the second layer's conduction edge less the first's, and for holes the first layer's valence edge less the second's.", "barriers_eV": {"HSE06": {"electrons": -1.1, "holes": -0.33}, "HSE06 with spin–orbit coupling": {"electrons": -1.1, "holes": -0.329}}, "alignment_as_calculated": "of type I, with both carriers in the second layer, though its smaller barrier is near enough to zero for the method's error to change the type", "fields_along_0001_in_the_superlattices_layers_MV_per_cm": [6.1, -4.9], "first_layer": {"material": "In0.0625Al0.9375N", "cell": "one special quasirandom structure of 32 atoms, and 6 random cells of 256 for its edges", "unstrained_a_by_Vegards_law_A": 3.129, "mean_strain_in_plane_percent": 1.69, "strain_along_growth_axis_percent": -0.89, "mean_tensile_stress_in_plane_GPa": 7.5, "mean_bond_lengths_A": {"Al–N": 1.911, "In–N": 2.098}, "band_gap_eV": {"HSE06": 4.641, "HSE06 with spin–orbit coupling": 4.641}, "standard_errors_of_the_random_cells_mean_eV": {"valence_edge": 0.007, "conduction_edge": 0.004, "gap": 0.008}, "small_cells_HSE06_valleys_above_its_own_conduction_edge_eV": {"Γ": [0.0], "U": [1.27, 1.27, 1.27], "K": [1.58], "M": [1.94, 1.94, 1.94]}, "small_cells_r2SCAN_splitting_of_top_two_valence_bands_by_strain_and_its_low_symmetry_eV": 0.14, "small_cells_own_highest_level_above_the_valence_edge_eV": -0.032, "structure_before_relaxing": {"cell_A": [[6.364, 0.0, 0.0], [-3.182, 5.511, 0.0], [0.0, 0.0, 9.933]], "symbols": ["In", "N", "Al", "N", "Al", "N", "Al", "N", "Al", "N", "Al", "N", "Al", "N", "Al", "N", "Al", "N", "Al", "N", "Al", "N", "Al", "N", "Al", "N", "Al", "N", "Al", "N", "Al", "N"], "positions_A": [[0.0, 1.837, 1.242], [0.0, 1.837, 3.104], [1.591, 0.919, 3.725], [1.591, 0.919, 0.621], [0.0, 1.837, 6.208], [0.0, 1.837, 8.071], [1.591, 0.919, 8.692], [1.591, 0.919, 5.588], [-1.591, 4.593, 1.242], [-1.591, 4.593, 3.104], [0.0, 3.674, 3.725], [0.0, 3.674, 0.621], [-1.591, 4.593, 6.208], [-1.591, 4.593, 8.071], [0.0, 3.674, 8.692], [0.0, 3.674, 5.588], [3.182, 1.837, 1.242], [3.182, 1.837, 3.104], [4.773, 0.919, 3.725], [4.773, 0.919, 0.621], [3.182, 1.837, 6.208], [3.182, 1.837, 8.071], [4.773, 0.919, 8.692], [4.773, 0.919, 5.588], [1.591, 4.593, 1.242], [1.591, 4.593, 3.104], [3.182, 3.674, 3.725], [3.182, 3.674, 0.621], [1.591, 4.593, 6.208], [1.591, 4.593, 8.071], [3.182, 3.674, 8.692], [3.182, 3.674, 5.588]]}, "structure_after_relaxing": {"cell_A": [[6.364, 0.0, 0.0], [-3.182, 5.511, 0.0], [0.0, 0.0, 9.945]], "symbols": ["In", "N", "Al", "N", "Al", "N", "Al", "N", "Al", "N", "Al", "N", "Al", "N", "Al", "N", "Al", "N", "Al", "N", "Al", "N", "Al", "N", "Al", "N", "Al", "N", "Al", "N", "Al", "N"], "positions_A": [[-0.0, 1.837, 1.216], [-0.0, 1.837, 3.35], [1.608, 0.909, 3.757], [1.719, 0.845, 0.572], [-0.0, 1.837, 6.182], [-0.0, 1.837, 8.109], [1.61, 0.907, 8.631], [1.604, 0.911, 5.653], [-1.579, 4.6, 1.208], [-1.586, 4.596, 3.134], [-0.0, 3.694, 3.757], [0.0, 3.822, 0.572], [-1.6, 4.588, 6.194], [-1.604, 4.585, 8.084], [0.0, 3.697, 8.631], [-0.0, 3.689, 5.653], [3.182, 1.823, 1.208], [3.182, 1.831, 3.134], [4.756, 0.909, 3.757], [4.645, 0.845, 0.572], [3.182, 1.847, 6.194], [3.182, 1.853, 8.084], [4.754, 0.907, 8.631], [4.76, 0.911, 5.653], [1.579, 4.6, 1.208], [1.586, 4.596, 3.134], [3.182, 3.674, 3.692], [3.182, 3.674, 0.655], [1.6, 4.588, 6.194], [1.604, 4.585, 8.084], [3.182, 3.674, 8.674], [3.182, 3.674, 5.6]]}}, "second_layer": {"material": "In0.25Al0.5625Ga0.1875N", "cell": "one special quasirandom structure of 32 atoms, and 12 random cells of 256 for its edges", "unstrained_a_by_Vegards_law_A": 3.227, "mean_strain_in_plane_percent": -1.39, "strain_along_growth_axis_percent": 1.28, "mean_tensile_stress_in_plane_GPa": -5.1, "mean_bond_lengths_A": {"Al–N": 1.904, "Ga–N": 1.951, "In–N": 2.098}, "band_gap_eV": {"HSE06": 3.211, "HSE06 with spin–orbit coupling": 3.213}, "standard_errors_of_the_random_cells_mean_eV": {"valence_edge": 0.027, "conduction_edge": 0.01, "gap": 0.034}, "small_cells_HSE06_valleys_above_its_own_conduction_edge_eV": {"Γ": [0.0], "U": [1.93, 1.97, 1.93], "K": [2.49], "M": [2.87, 2.85, 2.82]}, "small_cells_r2SCAN_splitting_of_top_two_valence_bands_by_strain_and_its_low_symmetry_eV": 0.156, "small_cells_own_highest_level_above_the_valence_edge_eV": 0.074, "structure_before_relaxing": {"cell_A": [[6.364, 0.0, 0.0], [-3.182, 5.511, 0.0], [0.0, 0.0, 10.48]], "symbols": ["In", "N", "Al", "N", "Al", "N", "Al", "N", "Al", "N", "In", "N", "Ga", "N", "Al", "N", "Ga", "N", "Al", "N", "In", "N", "Al", "N", "Al", "N", "Ga", "N", "In", "N", "Al", "N"], "positions_A": [[0.0, 1.837, 1.31], [0.0, 1.837, 3.275], [1.591, 0.919, 3.93], [1.591, 0.919, 0.655], [0.0, 1.837, 6.55], [0.0, 1.837, 8.515], [1.591, 0.919, 9.17], [1.591, 0.919, 5.895], [-1.591, 4.593, 1.31], [-1.591, 4.593, 3.275], [0.0, 3.674, 3.93], [0.0, 3.674, 0.655], [-1.591, 4.593, 6.55], [-1.591, 4.593, 8.515], [0.0, 3.674, 9.17], [0.0, 3.674, 5.895], [3.182, 1.837, 1.31], [3.182, 1.837, 3.275], [4.773, 0.919, 3.93], [4.773, 0.919, 0.655], [3.182, 1.837, 6.55], [3.182, 1.837, 8.515], [4.773, 0.919, 9.17], [4.773, 0.919, 5.895], [1.591, 4.593, 1.31], [1.591, 4.593, 3.275], [3.182, 3.674, 3.93], [3.182, 3.674, 0.655], [1.591, 4.593, 6.55], [1.591, 4.593, 8.515], [3.182, 3.674, 9.17], [3.182, 3.674, 5.895]]}, "structure_after_relaxing": {"cell_A": [[6.364, 0.0, 0.0], [-3.182, 5.511, 0.0], [0.0, 0.0, 10.525]], "symbols": ["In", "N", "Al", "N", "Al", "N", "Al", "N", "Al", "N", "In", "N", "Ga", "N", "Al", "N", "Ga", "N", "Al", "N", "In", "N", "Al", "N", "Al", "N", "Ga", "N", "In", "N", "Al", "N"], "positions_A": [[0.01, 1.832, 1.305], [0.011, 1.714, 3.394], [1.575, 0.896, 3.94], [1.679, 0.827, 0.552], [-0.007, 1.798, 6.603], [-0.011, 1.812, 8.578], [1.59, 0.902, 9.213], [1.474, 0.875, 5.865], [-1.588, 4.612, 1.251], [-1.659, 4.708, 3.136], [-0.013, 3.71, 3.988], [-0.014, 3.809, 0.594], [-1.614, 4.6, 6.629], [-1.62, 4.584, 8.617], [-0.02, 3.672, 9.217], [-0.083, 3.582, 6.106], [3.171, 1.812, 1.303], [3.173, 1.786, 3.308], [4.789, 0.911, 3.903], [4.68, 0.844, 0.597], [3.193, 1.845, 6.591], [3.181, 1.847, 8.734], [4.762, 0.915, 9.265], [4.904, 0.98, 5.782], [1.58, 4.607, 1.244], [1.661, 4.693, 3.149], [3.195, 3.706, 3.814], [3.186, 3.703, 0.686], [1.643, 4.605, 6.664], [1.603, 4.583, 8.784], [3.188, 3.67, 9.311], [3.296, 3.74, 5.747]]}}, "superlattice_before_relaxing": {"cell_A": [[6.364, 0.0, 0.0], [-3.182, 5.511, 0.0], [0.0, 0.0, 30.705]], "symbols": ["In", "N", "Al", "N", "Al", "N", "Al", "N", "Al", "N", "Al", "N", "Al", "N", "Al", "N", "Al", "N", "Al", "N", "Al", "N", "Al", "N", "Al", "N", "Al", "N", "Al", "N", "Al", "N", "In", "N", "Al", "N", "Al", "N", "Al", "N", "Al", "N", "Al", "N", "Al", "N", "Al", "N", "In", "N", "Al", "N", "Al", "N", "Al", "N", "Al", "N", "In", "N", "Ga", "N", "Al", "N", "Ga", "N", "Al", "N", "In", "N", "Al", "N", "Al", "N", "Ga", "N", "In", "N", "Al", "N", "In", "N", "Al", "N", "Al", "N", "In", "N", "Ga", "N", "Al", "N", "Al", "N", "Ga", "N"], "positions_A": [[-0.0, 1.837, 1.216], [-0.0, 1.837, 3.35], [1.608, 0.909, 3.757], [1.719, 0.845, 0.572], [-0.0, 1.837, 6.182], [-0.0, 1.837, 8.109], [1.61, 0.907, 8.631], [1.604, 0.911, 5.653], [-1.579, 4.6, 1.208], [-1.586, 4.596, 3.134], [-0.0, 3.694, 3.757], [-0.0, 3.822, 0.572], [-1.6, 4.588, 6.194], [-1.604, 4.585, 8.084], [-0.0, 3.697, 8.631], [-0.0, 3.689, 5.653], [3.182, 1.823, 1.208], [3.182, 1.831, 3.134], [4.756, 0.909, 3.757], [4.645, 0.845, 0.572], [3.182, 1.847, 6.194], [3.182, 1.853, 8.084], [4.754, 0.907, 8.631], [4.76, 0.911, 5.653], [1.579, 4.6, 1.208], [1.586, 4.596, 3.134], [3.182, 3.674, 3.692], [3.182, 3.674, 0.655], [1.6, 4.588, 6.194], [1.604, 4.585, 8.084], [3.182, 3.674, 8.674], [3.182, 3.674, 5.6], [-0.0, 1.837, 11.161], [-0.0, 1.837, 13.295], [1.608, 0.909, 13.702], [1.719, 0.845, 10.517], [-1.579, 4.6, 11.153], [-1.586, 4.596, 13.079], [-0.0, 3.694, 13.702], [-0.0, 3.822, 10.517], [3.182, 1.823, 11.153], [3.182, 1.831, 13.079], [4.756, 0.909, 13.702], [4.645, 0.845, 10.517], [1.579, 4.6, 11.153], [1.586, 4.596, 13.079], [3.182, 3.674, 13.637], [3.182, 3.674, 10.6], [0.01, 1.832, 16.223], [0.011, 1.714, 18.312], [1.575, 0.896, 18.858], [1.679, 0.827, 15.469], [-0.007, 1.798, 21.521], [-0.011, 1.812, 23.496], [1.59, 0.902, 24.13], [1.474, 0.875, 20.782], [-1.588, 4.612, 16.169], [-1.659, 4.708, 18.054], [-0.013, 3.71, 18.905], [-0.014, 3.809, 15.512], [-1.614, 4.6, 21.547], [-1.62, 4.584, 23.535], [-0.02, 3.672, 24.135], [-0.083, 3.582, 21.024], [3.171, 1.812, 16.221], [3.173, 1.786, 18.226], [4.789, 0.911, 18.821], [4.68, 0.844, 15.515], [3.193, 1.845, 21.509], [3.181, 1.847, 23.651], [4.762, 0.915, 24.182], [4.904, 0.98, 20.7], [1.58, 4.607, 16.161], [1.661, 4.693, 18.067], [3.195, 3.706, 18.732], [3.186, 3.703, 15.603], [1.643, 4.605, 21.581], [1.603, 4.583, 23.701], [3.188, 3.67, 24.228], [3.296, 3.74, 20.665], [0.01, 1.832, 26.747], [0.011, 1.714, 28.836], [1.575, 0.896, 29.383], [1.679, 0.827, 25.994], [-1.588, 4.612, 26.694], [-1.659, 4.708, 28.579], [-0.013, 3.71, 29.43], [-0.014, 3.809, 26.037], [3.171, 1.812, 26.745], [3.173, 1.786, 28.751], [4.789, 0.911, 29.346], [4.68, 0.844, 26.04], [1.58, 4.607, 26.686], [1.661, 4.693, 28.592], [3.195, 3.706, 29.256], [3.186, 3.703, 26.128]]}, "superlattice_after_relaxing": {"cell_A": [[6.364, 0.0, 0.0], [-3.182, 5.511, 0.0], [0.0, 0.0, 30.705]], "symbols": ["In", "N", "Al", "N", "Al", "N", "Al", "N", "Al", "N", "Al", "N", "Al", "N", "Al", "N", "Al", "N", "Al", "N", "Al", "N", "Al", "N", "Al", "N", "Al", "N", "Al", "N", "Al", "N", "In", "N", "Al", "N", "Al", "N", "Al", "N", "Al", "N", "Al", "N", "Al", "N", "Al", "N", "In", "N", "Al", "N", "Al", "N", "Al", "N", "Al", "N", "In", "N", "Ga", "N", "Al", "N", "Ga", "N", "Al", "N", "In", "N", "Al", "N", "Al", "N", "Ga", "N", "In", "N", "Al", "N", "In", "N", "Al", "N", "Al", "N", "In", "N", "Ga", "N", "Al", "N", "Al", "N", "Ga", "N"], "positions_A": [[-0.009, 1.765, 1.196], [-0.004, 1.829, 3.328], [1.601, 0.914, 3.763], [1.728, 0.803, 0.512], [-0.001, 1.844, 6.185], [0.001, 1.846, 8.097], [1.609, 0.915, 8.635], [1.604, 0.918, 5.646], [-1.602, 4.589, 1.243], [-1.608, 4.604, 3.146], [-0.004, 3.692, 3.733], [-0.007, 3.799, 0.752], [-1.596, 4.591, 6.19], [-1.601, 4.594, 8.07], [0.001, 3.704, 8.633], [-0.001, 3.69, 5.628], [3.175, 1.801, 1.176], [3.179, 1.829, 3.105], [4.756, 0.914, 3.764], [4.62, 0.801, 0.505], [3.181, 1.848, 6.204], [3.183, 1.858, 8.08], [4.757, 0.915, 8.634], [4.758, 0.918, 5.646], [1.588, 4.589, 1.242], [1.6, 4.605, 3.146], [3.178, 3.67, 3.711], [3.174, 3.663, 0.617], [1.594, 4.591, 6.19], [1.603, 4.593, 8.07], [3.183, 3.684, 8.668], [3.181, 3.672, 5.602], [0.002, 1.852, 11.183], [0.005, 1.857, 13.316], [1.637, 0.914, 13.677], [1.717, 0.857, 10.512], [-1.579, 4.607, 11.146], [-1.587, 4.602, 13.058], [0.007, 3.734, 13.707], [0.003, 3.831, 10.507], [3.186, 1.841, 11.141], [3.189, 1.858, 13.051], [4.74, 0.914, 13.685], [4.652, 0.857, 10.51], [1.586, 4.608, 11.147], [1.599, 4.603, 13.058], [3.187, 3.686, 13.661], [3.185, 3.687, 10.575], [0.014, 1.838, 16.192], [0.018, 1.716, 18.307], [1.576, 0.902, 18.859], [1.717, 0.836, 15.532], [-0.003, 1.801, 21.521], [-0.012, 1.807, 23.503], [1.584, 0.898, 24.129], [1.474, 0.876, 20.792], [-1.583, 4.622, 16.196], [-1.661, 4.709, 18.083], [-0.007, 3.708, 18.898], [0.01, 3.846, 15.591], [-1.607, 4.602, 21.55], [-1.618, 4.581, 23.545], [-0.023, 3.663, 24.132], [-0.082, 3.582, 21.029], [3.186, 1.834, 16.254], [3.183, 1.795, 18.261], [4.803, 0.92, 18.833], [4.666, 0.836, 15.546], [3.193, 1.84, 21.506], [3.178, 1.838, 23.657], [4.762, 0.911, 24.172], [4.911, 0.983, 20.715], [1.601, 4.619, 16.21], [1.678, 4.698, 18.109], [3.205, 3.708, 18.762], [3.189, 3.718, 15.595], [1.638, 4.607, 21.578], [1.596, 4.578, 23.707], [3.186, 3.664, 24.206], [3.3, 3.741, 20.696], [-0.002, 1.813, 26.77], [-0.009, 1.69, 28.9], [1.608, 0.88, 29.332], [1.666, 0.821, 26.002], [-1.607, 4.595, 26.672], [-1.699, 4.686, 28.563], [-0.009, 3.734, 29.346], [-0.022, 3.789, 26.048], [3.168, 1.817, 26.706], [3.169, 1.795, 28.703], [4.735, 0.877, 29.321], [4.679, 0.838, 26.033], [1.584, 4.595, 26.647], [1.677, 4.682, 28.549], [3.169, 3.687, 29.29], [3.181, 3.695, 26.099]]}, "run_times": ["r²SCAN+rVV10 relaxation of the 32-atom cell in our DFT code, 2 runs (32 atoms): 10 to 21 s each on 16 vCPUs (AMD EPYC, Intel Xeon).", "HSE06 levels of the 32-atom cell in our DFT code, 2 runs (32 atoms): 22 to 46 s each on 16 vCPUs (AMD EPYC).", "r²SCAN+rVV10 relaxation of a random cell of 256 atoms in our DFT code, 18 runs (256 atoms): 91 to 361 s each on 32 vCPUs (AMD EPYC, Intel Xeon).", "HSE06 levels of a random cell of 256 atoms in our DFT code, 6 runs (256 atoms): 13 to 17 s each on one H200.", "HSE06 levels of a random cell of 256 atoms in our DFT code, 6 runs (256 atoms): 114 to 186 s each on 32 vCPUs (AMD EPYC, Intel Xeon).", "HSE06 levels of a random cell of 256 atoms in our DFT code, 6 runs (256 atoms): 14 to 17 s each on one H100."]}